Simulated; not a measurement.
{"property": "binding energies and charge levels of a defect pair", "host": "monoclinic HfO₂", "formula": "HfO2", "space_group": "P2_1/c", "defect": "Ca on a site of Hf next to Lu on a site of Hf", "symbol": "Ca_Hf–Lu_Hf", "method": "The defects' values and the gaps are calculated by DFT, and not measured. The main ones are the hybrid HSE06's, with PBE0's and r²SCAN's beside them where those were obtained. The program is the DFT code, a plane-wave PAW code, at 420 eV, with one mean-value k-point in each supercell. In every functional the cell is held at r²SCAN's lattice, and the host's sites and the distances between them are r²SCAN's. At each charge r²SCAN relaxed many starts in the small cell (sites, bonds made or broken, spins and random moves), and the best of those in the main cell. HSE06 then relaxed the best few at the charges that might be stable, with further starts where a carrier might settle on one atom. PBE0, whose gap is wider, relaxed HSE06's lowest states again. Charged cells have Kumagai and Oba's correction (Phys. Rev. B 89, 195205), by our own code, with the static permittivity. Band edges are the perfect crystal's in the same functional, a hybrid's from a coarse mesh plus r²SCAN's change to a fine one, and they aren't shifted to the measured gap. As a check of the size, r²SCAN's lowest structures were relaxed again in the large cell. There is no spin–orbit coupling, dispersion term or vibrational energy. Each run's spin is collinear and fixed. Open shells with no net spin were tried only on dangling bonds in a covalent crystal, or where some moments had turned over by themselves. Holes on separate anions were mostly tried only with parallel spins, so their net spin is undecided.", "known_error": "Against 60 measured levels of pairs, most of them in Si and none a deep one in an oxide, this method's HSE06 missed by 0.09 eV on average and by at most 0.42, so close levels or spins may be in the wrong order, and 14 of the 60 came out metastable or at or beyond a band's edge. Against 18 measured binding energies HSE06 missed by 0.21 eV on average and by at most 0.74, nearly always binding too strongly. Other functionals' values weren't checked against measurements. Levels in wide-gap oxides and nitrides are probably less sure, since they move with the share of exact exchange. The large cell moved about 95% of r²SCAN's levels and bindings by 0.09 eV or less, though it tends to move a layered host's further. Searching 61 defects again, with three times the random moves, found a lower state in HSE06 for 5 of them, by 0.2 to 0.5 eV, and at 7 of 183 stable charges.", "definitions": "The two parts are nearest neighbours of their kinds of site, and an interstitial lies beside its partner or on an atom beside it. A binding energy is the separate parts' energy less the pair's, so it's positive where they attract. At a fixed charge the parts share it in the cheapest way that their counted states allow, which may leave a hole (h⁺) or an electron (e⁻) to the crystal. At a given Fermi level each has its own stable charge, and electrons come and go at that level. A neutral defect is the lowest of its neutral state and its charged ones with their carriers given to the crystal, at the band's edge or self-trapped. Each charge has the lowest sites, shape and spin that were found for it, so a level may join states on unlike sites. Levels are thermodynamic. Stable charges, structures and unlabelled values are HSE06's. A level at or just beyond an edge is of a localised state, and may lie inside the real gap, above all where HSE06's is too narrow. Another functional's values are for the same charges, from its own valence band, and may lie outside its own gap. They're left out where no such state was obtained in it, or its lowest isn't counted. A state isn't counted if a carrier has over 30% of its weight spread on the far half of the atoms, so shallow, hydrogen-like levels are missing, and such a donor or acceptor shows as charged across the gap. Nor is one in which the host breaks down at an extreme charge, by joining its anions with more holes than the parts bring or by further atoms leaving their sites, though most that have a milder charge's shape do count, as do most pairs with v_O at +2. Such states weren't searched in full. A state's energy is its cell's less the perfect cell's, with its electrons exchanged at the valence band's top and no reservoir for its atoms. Its nearest atoms are in Å from its middle. An atom's moment is the spin in its share of the cell, which can be a neighbour's dangling bond's. A small v is a vacancy.", "notes_with_values_in_HSE06_unless_they_name_another_method": ["Some of these results are doubtful; see the notes after them."], "band_gap_eV": {"HSE06": 5.69, "PBE0": 6.45, "r2SCAN": 4.59}, "binding_energies": {"at_fixed_charge": [{"reaction": "Ca_Hf(0) + Lu_Hf(+1) + h⁺ → Ca_Hf–Lu_Hf(+2)", "doubt": "Undecided, since in HSE06 it would move by -0.9 eV with the rearranged states that aren't counted.", "binding_eV": {"HSE06": 1.02}}, {"reaction": "Ca_Hf(0) + Lu_Hf(+1) → Ca_Hf–Lu_Hf(+1)", "doubt": "Undecided, since in HSE06 it would move by -0.5 eV with the rearranged states that aren't counted.", "binding_eV": {"HSE06": 0.87, "PBE0": 0.87}}, {"reaction": "Ca_Hf(0) + Lu_Hf(0) → Ca_Hf–Lu_Hf(0)", "binding_eV": {"HSE06": 0.79, "PBE0": 0.79}}, {"reaction": "Ca_Hf(0) + Lu_Hf(-1) → Ca_Hf–Lu_Hf(-1)", "binding_eV": {"HSE06": 0.43, "PBE0": 0.43, "r2SCAN": 0.43, "r2SCAN_in_the_large_cell": 0.42}}, {"reaction": "Ca_Hf(-2) + Lu_Hf(-1) → Ca_Hf–Lu_Hf(-3)", "binding_eV": {"HSE06": -0.38, "PBE0": -0.38, "r2SCAN": -0.37, "r2SCAN_in_the_large_cell": -0.37}}], "by_fermi_level_in_HSE06": [{"fermi_level": "the host's own trapped hole's", "reaction": "Ca_Hf(0) + Lu_Hf(+1) → Ca_Hf–Lu_Hf(+2) + e⁻", "doubt": "Undecided, since in HSE06 it would move by -1.9 eV with the rearranged states that aren't counted.", "binding_eV": {"HSE06": 1.02}}, {"fermi_level": "mid-gap", "reaction": "Ca_Hf(-2) + Lu_Hf(-1) → Ca_Hf–Lu_Hf(-3)", "binding_eV": {"HSE06": -0.38}}, {"fermi_level": "the conduction band's bottom", "reaction": "Ca_Hf(-2) + Lu_Hf(-1) → Ca_Hf–Lu_Hf(-3)", "binding_eV": {"HSE06": -0.38}}], "between_neutral_defects_in_HSE06": {"binding_eV": {"HSE06": 0.79}, "with_their_carriers_in_the_crystal": []}, "further_apart_in_r2SCAN": {"charge": -3, "about": "Some pairings beyond nearest neighbours, on the nearest pair's kinds of site, each relaxed once at its spin, with no search. A negative energy means that it's bound more strongly.", "pairings": [{"sites_apart_Å": 4.54, "energy_above_the_nearest_pair_eV": {"r2SCAN": -0.12}}]}}, "stable_charges_in_HSE06": [2, 1, 0, -1, -3], "charge_transition_levels": [{"transition": "(+2/+1)", "above_valence_band_eV": {"HSE06": 0.25, "PBE0": 0.63}, "below_conduction_band_in_HSE06_eV": 5.44}, {"transition": "(+1/0)", "above_valence_band_eV": {"HSE06": 0.32, "PBE0": 0.7, "r2SCAN": -0.27, "r2SCAN_in_the_large_cell": -0.25}, "below_conduction_band_in_HSE06_eV": 5.37}, {"transition": "(0/-1)", "above_valence_band_eV": {"HSE06": 0.85, "PBE0": 1.22, "r2SCAN": 0.22, "r2SCAN_in_the_large_cell": 0.24}, "below_conduction_band_in_HSE06_eV": 4.84}, {"transition": "(-1/-3)", "above_valence_band_eV": {"HSE06": 1.62, "PBE0": 2.01, "r2SCAN": 0.8, "r2SCAN_in_the_large_cell": 0.8}, "below_conduction_band_in_HSE06_eV": 4.06}], "levels_of_metastable_charges_between": [{"transition": "(-1/-2)", "above_valence_band_eV": {"HSE06": 2.03, "r2SCAN": 1.02}, "below_conduction_band_in_HSE06_eV": 3.66}, {"transition": "(-2/-3)", "above_valence_band_eV": {"HSE06": 1.22, "r2SCAN": 0.57}, "below_conduction_band_in_HSE06_eV": 4.47}], "parts_alone": {"Ca_Hf": {"stable_charges_in_HSE06": [0, -2], "charge_transition_levels": [{"transition": "(0/-2)", "above_valence_band_eV": {"HSE06": 1.22, "PBE0": 1.6, "r2SCAN": 0.4, "r2SCAN_in_the_large_cell": 0.41}, "below_conduction_band_in_HSE06_eV": 4.47}], "levels_of_metastable_charges_between": [{"transition": "(0/-1)", "above_valence_band_eV": {"HSE06": 1.55, "PBE0": 1.93, "r2SCAN": 0.52, "r2SCAN_in_the_large_cell": 0.55}, "below_conduction_band_in_HSE06_eV": 4.13}, {"transition": "(-1/-2)", "above_valence_band_eV": {"HSE06": 0.89, "PBE0": 1.27, "r2SCAN": 0.27, "r2SCAN_in_the_large_cell": 0.26}, "below_conduction_band_in_HSE06_eV": 4.8}]}, "Lu_Hf": {"stable_charges_in_HSE06": [1, 0, -1], "charge_transition_levels": [{"transition": "(+1/0)", "above_valence_band_eV": {"HSE06": 0.24, "PBE0": 0.62}, "below_conduction_band_in_HSE06_eV": 5.45}, {"transition": "(0/-1)", "above_valence_band_eV": {"HSE06": 0.49, "PBE0": 0.87}, "below_conduction_band_in_HSE06_eV": 5.2}]}}, "states": [{"method": "HSE06", "charge": 2, "stable_for_fermi_levels_eV": [0.0, 0.25], "net_spin_μB": 1, "structure": "One Lu lies on a 7-fold site of Hf, with 7 O at 2.13 to 2.41 Å. One Ca lies on a 7-fold site of Hf, with 7 O at 2.19 to 2.44 Å. Those two atoms are 3.57 Å apart. Of the host's other atoms, these have drawn together: O–O from 2.79 to 1.32 Å. Of the host's other atoms, these have drawn apart: Hf–O from 2.14 to 3.11 Å. Its largest moments, in μB, are 0.81 on O, 0.58 on O, -0.47 on O, 0.37 on O and -0.35 on O. With opposed moments it may be a broken-symmetry stand-in, in which case the true spin state and the gaps to other spins may differ.", "energy_eV": {"HSE06": 14902.284}, "of_which_Kumagai_Oba_correction_eV": 0.043, "nearest_atoms": ["Lu -1.38 0.10 -1.13", "Ca 1.38 -0.10 1.13", "O 0.00 1.58 -1.80", "O -1.96 -1.39 -2.58", "O -2.87 1.31 -0.10", "O 2.14 1.31 2.63", "O -0.73 0.63 1.13", "O 2.43 1.35 -0.20", "O -2.42 1.20 -2.79", "O 2.24 -1.44 2.75", "O -2.46 -1.51 0.09", "O 2.82 -1.48 -0.06", "O 0.15 -1.54 -0.41", "O 0.10 -2.07 0.80", "O -0.82 1.50 3.24", "O 4.37 1.49 3.36"], "next_state_found": {"method": "HSE06", "higher_by_eV": {"HSE06": 0.01}, "net_spin_μB": 3, "structure": "One Lu lies on a 7-fold site of Hf, with 7 O at 2.13 to 2.43 Å. One Ca lies on a 7-fold site of Hf, with 7 O at 2.19 to 2.45 Å. Those two atoms are 3.57 Å apart. Of the host's other atoms, these have drawn together: O–O from 2.79 to 1.32 Å. Of the host's other atoms, these have drawn apart: Hf–O from 2.14 to 3.12 Å. Its largest moments, in μB, are 0.80 on O, 0.59 on O, 0.48 on O, 0.37 on O and 0.35 on O."}}, {"method": "HSE06", "charge": 1, "stable_for_fermi_levels_eV": [0.25, 0.32], "net_spin_μB": 2, "structure": "One Lu lies on a 7-fold site of Hf, with 7 O at 2.12 to 2.36 Å. One Ca lies on a 7-fold site of Hf, with 7 O at 2.15 to 2.43 Å. Those two atoms are 3.53 Å apart. Of the host's other atoms, these have drawn together: O–O from 2.79 to 1.32 Å. Of the host's other atoms, these have drawn apart: Hf–O from 2.14 to 3.12 Å. Its largest moments, in μB, are 0.71 on O, 0.44 on O, 0.35 on O and 0.24 on O.", "energy_eV": {"HSE06": 14902.533}, "of_which_Kumagai_Oba_correction_eV": -0.046, "nearest_atoms": ["Lu -1.33 0.10 -1.16", "Ca 1.33 -0.10 1.16", "O 0.03 1.59 -1.79", "O -1.97 -1.39 -2.54", "O 1.98 1.30 2.64", "O -2.79 1.28 -0.01", "O -2.42 1.22 -2.73", "O 2.41 1.35 -0.13", "O -0.84 0.68 0.96", "O 2.26 -1.40 2.80", "O 2.81 -1.46 -0.01", "O 0.10 -2.05 0.86", "O -2.45 -1.50 0.14", "O 0.14 -1.57 -0.37"], "next_state_found": {"method": "HSE06", "higher_by_eV": {"HSE06": 0.19}, "net_spin_μB": 2, "structure": "One Lu lies on a 7-fold site of Hf, with 7 O at 2.08 to 2.43 Å. One Ca lies on a 7-fold site of Hf, with 7 O at 2.19 to 2.55 Å. Those two atoms are 3.54 Å apart. Of the host's other atoms, these have drawn together: O–O from 2.79 to 1.32 Å. Of the host's other atoms, these have drawn apart: Hf–O from 2.14 to 3.03 Å. Its largest moments, in μB, are 0.59 on O, 0.45 on O, 0.40 on O and 0.34 on O."}}, {"method": "HSE06", "charge": 0, "stable_for_fermi_levels_eV": [0.32, 0.85], "net_spin_μB": 1, "structure": "One O lies between the sites, with 1 O at 1.31 Å, 1 Ca at 2.35 Å, 1 Lu at 2.38 Å and 1 Hf at 2.67 Å. One Ca lies on a 7-fold site of Hf, with 7 O at 2.15 to 2.46 Å. One Lu lies on a 7-fold site of Hf, with 7 O at 2.16 to 2.38 Å. A 3-fold site of O is empty, 1.33 Å from the O, 2.23 Å from the Ca and 2.17 Å from the Lu. Its largest moments, in μB, are 0.47 on O and 0.40 on O.", "energy_eV": {"HSE06": 14902.851}, "of_which_Kumagai_Oba_correction_eV": 0, "nearest_atoms": ["O -0.25 0.33 0.74", "Ca -1.37 -1.63 0.08", "Lu 1.73 1.19 -0.25", "O -0.23 -0.36 1.86", "O -2.06 -3.02 -1.40", "O 0.41 2.74 0.45", "O 3.24 2.35 -1.32", "O 0.61 -2.47 0.48", "O 2.37 -0.36 1.18", "O 0.79 1.77 -2.15", "O 2.79 2.26 1.39", "O -2.48 -3.05 1.38", "O 2.73 -0.41 -1.51", "O -2.31 -0.29 -1.54", "Hf -0.94 0.83 -2.62", "O -2.88 -0.24 1.26", "Hf -1.86 0.86 2.80", "O 0.27 -0.76 -3.09", "O -0.07 1.89 3.08", "O -1.91 2.29 -1.27", "O -2.40 2.29 1.35"], "next_state_found": {"method": "HSE06", "higher_by_eV": {"HSE06": 0.11}, "net_spin_μB": 1, "structure": "One O lies between the sites, with 1 O at 1.32 Å, 1 Hf at 2.29 Å and 1 Ca at 2.34 Å. One Ca lies on a 7-fold site of Hf, with 7 O at 2.15 to 2.45 Å. One Lu lies on a 7-fold site of Hf, with 6 O at 2.12 to 2.28 Å. A 3-fold site of O is empty, 1.08 Å from the O, 2.24 Å from the Ca and 2.28 Å from the Lu. Its largest moments, in μB, are 0.44 on O, 0.37 on O and 0.11 on O."}}, {"method": "HSE06", "charge": -1, "stable_for_fermi_levels_eV": [0.85, 1.62], "net_spin_μB": 0, "structure": "One O lies between the sites, with 1 O at 1.45 Å, 1 Ca at 2.29 Å, 1 Hf at 2.31 Å and 1 Lu at 2.39 Å. One Ca lies on a 7-fold site of Hf, with 7 O at 2.20 to 2.38 Å. One Lu lies on a 7-fold site of Hf, with 7 O at 2.14 to 2.39 Å. A 3-fold site of O is empty, 1.53 Å from the O, 2.16 Å from the Ca and 2.07 Å from the Lu.", "energy_eV": {"HSE06": 14903.696}, "of_which_Kumagai_Oba_correction_eV": 0.225, "nearest_atoms": ["O -0.29 0.33 0.86", "Ca -1.29 -1.57 0.04", "Lu 1.66 1.14 -0.26", "O -0.33 -0.64 1.93", "O 0.48 2.82 0.35", "O 2.41 -0.38 1.13", "O 0.69 -2.48 0.36", "O -2.00 -3.01 -1.46", "O 0.81 1.74 -2.22", "O 2.81 2.24 1.32", "O 3.24 2.30 -1.37", "O -2.44 -3.06 1.31", "Hf -1.70 0.81 2.62", "O 2.75 -0.44 -1.56", "O -2.29 -0.29 -1.63", "Hf -0.91 0.82 -2.70", "O -2.93 -0.24 1.14", "O 0.01 1.90 3.01", "O 0.31 -0.78 -3.16", "O -2.35 2.29 1.25", "O -1.87 2.29 -1.36"], "next_state_found": {"method": "HSE06", "higher_by_eV": {"HSE06": 0.1}, "net_spin_μB": 0, "structure": "One O lies between the sites, with 1 O at 1.45 Å, 1 Lu at 2.24 Å, 1 Hf at 2.28 Å and 1 Ca at 2.47 Å. One Ca lies on a 7-fold site of Hf, with 7 O at 2.20 to 2.47 Å. One Lu lies on a 7-fold site of Hf, with 7 O at 2.14 to 2.29 Å. A 3-fold site of O is empty, 1.58 Å from the O, 2.02 Å from the Ca and 2.20 Å from the Lu."}}, {"method": "HSE06", "charge": -2, "stable_for_fermi_levels_eV": null, "net_spin_μB": 1, "structure": "One Lu lies on a 7-fold site of Hf, with 7 O at 2.14 to 2.32 Å. One Ca lies on a 7-fold site of Hf, with 7 O at 2.20 to 2.37 Å. Those two atoms are 3.56 Å apart. Its largest moments, in μB, are 0.85 on O.", "energy_eV": {"HSE06": 14905.721}, "of_which_Kumagai_Oba_correction_eV": 0.67}, {"method": "HSE06", "charge": -3, "stable_for_fermi_levels_eV": [1.62, 5.69], "net_spin_μB": 0, "structure": "One Ca lies on a 7-fold site of Hf, with 7 O at 2.20 to 2.42 Å. One Lu lies on a 7-fold site of Hf, with 7 O at 2.14 to 2.32 Å. Those two atoms are 3.95 Å apart.", "energy_eV": {"HSE06": 14906.943}, "of_which_Kumagai_Oba_correction_eV": 1.271, "nearest_atoms": ["Ca -0.21 1.47 1.30", "Lu 0.21 -1.47 -1.30", "O 2.05 -0.41 -1.00", "O 1.43 -3.10 -2.05", "O 1.67 0.40 1.65", "O 0.99 3.15 0.55", "O -1.01 0.01 -0.19", "O -0.46 0.03 -2.80", "O 1.00 -2.19 0.67", "O -1.42 -2.69 -0.27", "O 0.57 2.19 3.36", "O -0.94 -2.57 -2.98", "O -1.89 2.71 2.38", "O -1.40 -0.13 2.56", "O -1.43 2.65 -0.42"], "next_state_found": {"method": "HSE06", "higher_by_eV": {"HSE06": 0.03}, "net_spin_μB": 0, "structure": "One Ca lies on a 7-fold site of Hf, with 7 O at 2.19 to 2.38 Å. One Lu lies on a 7-fold site of Hf, with 7 O at 2.16 to 2.34 Å. Those two atoms are 3.40 Å apart."}}], "search": {"charges_tried": [-5, -4, -3, -2, -1, 0, 1, 2], "r2SCAN_relaxations_in_the_small_cell": 453, "r2SCAN_relaxations_in_the_main_cell": 42, "HSE06_relaxations": 48}, "host_crystal": {"lattice": "relaxed in r²SCAN", "primitive_cell_Å": ["5.1140 0.0000 -0.0063", "0.0000 5.1815 0.0000", "-0.8642 0.0000 5.2243"], "atoms_Å": ["Hf 0.8923 0.2168 1.5230", "Hf 3.3574 4.9648 3.6950", "Hf 3.7896 2.8075 1.0828", "Hf 0.4602 2.3740 4.1351", "O -0.1845 3.8465 2.7241", "O 4.4343 1.3350 2.4938", "O 4.0022 1.2557 5.1060", "O 0.2476 3.9258 0.1120", "O 1.6318 0.8613 3.4243", "O 2.6180 4.3202 1.7937", "O 2.1859 3.4521 4.4058", "O 2.0639 1.7294 0.8121"], "static_permittivity_in_r2SCAN_xx_yy_zz": [19.8, 18.3, 15.0], "supercells": {"small": {"atoms": 96, "nearest_image_Å": 10.6}, "main": {"atoms": 144, "nearest_image_Å": 12.4, "matrix": [[-1, 2, -1], [1, 2, 1], [2, -1, -1]], "k_point": [0.23, -0.23, -0.208]}, "large": {"atoms": 288, "nearest_image_Å": 15.9}}}, "notes_on_the_results": {"notes_with_values_in_HSE06_unless_they_name_another_method": ["Ca_Hf–Lu_Hf(+2) has another spin within 0.1 eV, so its spin is undecided.", "Ca_Hf–Lu_Hf(+2) has more bonds between the host's anions than at -3, so its further holes may be held by the rearranged host as much as by the defect.", "Ca_Hf–Lu_Hf(+1) has more bonds between the host's anions than at -3, so its further holes may be held by the rearranged host as much as by the defect.", "Ca_Hf–Lu_Hf(0) has more of the host's atoms off their sites than at -3, so its further carriers may be held by the rearranged host as much as by the defect.", "Ca_Hf–Lu_Hf(-1) has more of the host's atoms off their sites than at -3, so its further carriers may be held by the rearranged host as much as by the defect.", "Ca_Hf(0) has more of the host's atoms off their sites than at -2, so its further carriers may be held by the rearranged host as much as by the defect.", "Ca_Hf(+1) has a state in which atoms of the host have joined or left their sites to take the further holes, which isn't counted. It would lie under the less positive charges for a Fermi level below 0.74 eV.", "Ca_Hf(+2) has a state in which atoms of the host have joined or left their sites to take the further holes, which isn't counted. It would lie under the less positive charges for a Fermi level below 0.63 eV.", "Lu_Hf(+2) has a state in which atoms of the host have joined or left their sites to take the further holes, which isn't counted. It would lie under the less positive charges for a Fermi level below 0.54 eV.", "In HSE06 the host traps a hole by itself, 0.10 eV from the band's edge, so a further one that a defect holds no more than 0.05 eV deeper isn't counted."]}, "run_times": ["search of many r²SCAN relaxations, four at a time, in the small cell, 11 runs (96 atoms): 1,260 to 7,183 s each on 16 vCPUs (AMD EPYC).", "r²SCAN relaxation, in the main cell, 44 runs: 77 to 621 s each on 8 vCPUs (AMD EPYC, Intel Xeon).", "HSE06 band edges, in the primitive cell (12 atoms): 17 s on 32 vCPUs (AMD EPYC).", "r²SCAN band edges, in the primitive cell, 2 runs (12 atoms): 8 to 42 s each on 32 vCPUs (AMD EPYC).", "HSE06 relaxation, in the main cell, 49 runs: 7 to 49 s each on one H100.", "r²SCAN relaxation, in the large cell: 94 s on 32 vCPUs (AMD EPYC).", "r²SCAN relaxation, in the large cell, 5 runs: 7 to 18 s each on one H100.", "PBE0 relaxation, in the main cell, 6 runs: 7 to 18 s each on one H100.", "PBE0 band edges, in the primitive cell (12 atoms): 15 s on 32 vCPUs (AMD EPYC)."]}